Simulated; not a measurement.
{"formula": "Th4SiPTe2", "space_group": "P2/m", "property": "orbital make-up of the electronic states", "method": {"name": "r²SCAN+rVV10, with Löwdin's projections of the states", "program": "our DFT code", "known_error": "In our tests on 61 crystals, our DFT code and VASP agreed within 0.05 eV on a centre and 1 point on a share nine times in ten, but another choice of orbitals often changes a share by 10 to 60% of itself, and typically moves a centre by 0.1 eV, or by 0.3 for an early metal's d and 0.7 for a metal's p."}, "notes": ["Our DFT code projects the states on free atoms' orbitals, made orthogonal by Löwdin's method, and our own script averages over energy, so counts and shares are approximate.", "A shell's centre is the mean energy of the middle 80% of its filled states, over all its element's atoms, and its marks are the means around their 10% and 90% points. Its count includes its share of the bonds, so a formally empty shell has one too.", "Densities of states are of both spins, and are converged to about 5%, except beside narrow peaks and in dips. Those at the Fermi level are averaged over about 0.1 eV, so beside a steep edge they take in its tail.", "The rest of the states lies in shells that aren't named, such as most elements' outer s, or in no orbital, as between the atoms. Most metals' empty p shells aren't projected on, so their neighbours' counts and shares take in part of that weight.", "The d shell of Th is wide enough to take in part of the neighbours' states, so its weight in the filled states and at the Fermi level can be too high.", "The f shell of Th is empty in the free atom, so its count is mixed in from other states, and its weight in the filled states and at the Fermi level depends much on the projection.", "These states are calculated without spin–orbit coupling, which would split Te 5p, Th 5f and Th 6d."], "structure": {"cell": {"a": 7.361, "b": 4.269, "c": 7.758, "beta": 108.63}, "sites": [["Th", "2m", 0.2677, 0, 0.7929], ["Th", "2n", 0.2401, 0.5, 0.209], ["Si", "1a", 0, 0, 0], ["P", "1e", 0.5, 0.5, 0], ["Te", "1f", 0, 0.5, 0.5], ["Te", "1g", 0.5, 0, 0.5]], "relaxed_in": "r²SCAN+rVV10", "starting_structure": "a calculated one from the Alexandria database"}, "values": {"filled_shells": {"Th 6d": {"electrons_per_atom": 2.8, "centre_eV": null, "lower_mark_eV": null, "upper_mark_eV": -0.5}, "Th 5f": {"electrons_per_atom": 0.5, "centre_eV": -1.96, "lower_mark_eV": -4.7, "upper_mark_eV": -0.2}, "Si 3p": {"electrons_per_atom": 2.8, "centre_eV": -2.21, "lower_mark_eV": -3.5, "upper_mark_eV": -1.6}, "P 3p": {"electrons_per_atom": 3.5, "centre_eV": -3.54, "lower_mark_eV": -4.8, "upper_mark_eV": -2.8}, "Te 5s": {"electrons_per_atom": 1.6, "centre_eV": -12.36, "lower_mark_eV": -12.6, "upper_mark_eV": -11.7}, "Te 5p": {"electrons_per_atom": 4.3, "centre_eV": -4.1, "lower_mark_eV": -5.2, "upper_mark_eV": -2.7}}, "states_at_the_fermi_level_per_eV_per_atom": 0.66, "mean_states_per_eV_per_atom_in_ranges_from_the_fermi_level": {"−1.5 to 0 eV": 0.4, "−0.3 to 0 eV": 0.46, "0 to 0.3 eV": 0.79, "0 to 1.5 eV": 1.3}, "shares_at_the_fermi_level_percent": {"Th 6d": 63, "Th 5f": 27, "Te 5p": 2, "Si 3p": 1, "P 3p": 1, "the rest": 6}, "states_at_the_fermi_level_per_eV_per_atom_of_its_element": {"Th 6d": 0.83, "Th 5f": 0.36, "Si 3p": 0.055, "P 3p": 0.035, "Te 5s": 0.004, "Te 5p": 0.061}}, "ground_state": {"method": "r²SCAN+rVV10", "program": "our DFT code", "energy_above_hull_meV_per_atom": 2, "magnetic_order": "none"}, "notes_on_the_results": {"notes": ["Part of Th 6d lies far down, among the s bands, which pull its lower mark down to −7.8 eV, and can pull its centre too, which comes out at −2.91 eV, so neither is given as a value.", "Energies are from the Fermi level, and states are counted down to −12 eV, or −17 for Th 6d, Si 3p, P 3p, Te 5s and Te 5p. A shell may have gaps between its marks, so its centre is a mean and needn't be a level. Weight in a distant band can pull a mark far out, and the centre too.", "Within 1.5 eV of the Fermi level the density of states, per eV and atom and averaged over about 0.1 eV, is highest (2.93) at the upper end of that range. Within 1.5 eV of the Fermi level it is lowest (0.22) at the lower end of that range."]}, "run_times": {"this_property": ["Our DFT code, r²SCAN+rVV10 single point with density of states (8 atoms, 200 k-points, 1,350-point k-mesh for the density of states): 44 s on 16 vCPUs (Intel Xeon)."]}}